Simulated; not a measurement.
{"formula": "PtGeSe", "space_group": "Pca2_1", "property": "point defect", "of": {"defect": "As on Se's site"}, "method": {"name": "HSE06 supercell at one k-point, with the atoms held where r²SCAN left them after a search in PBEsol, and corrected for its size", "program": "VASP 6.6.1, with our DFT code for the band gap and the permittivities, and pydefect 0.10.1 for the correction", "known_error": "Only two deep acceptors' levels were checked, which were 0.06 and 0.13 eV deeper than measured."}, "notes": ["Charges from +1 to −1 were calculated, in a supercell of 48 atoms whose images lie 10.5 Å apart. There, at one mean-value k-point, away from Γ, VASP relaxed six defect structures with PBEsol, and then, with r²SCAN, the best at each charge that the defect held. A relaxation stops, often at its first step in the second functional, once it is predicted to gain under 4 meV more in the first or 8 meV in the second, and that gain is counted. One that runs out of steps may have up to 50 meV left. The size correction (after Kumagai and Oba) uses a static permittivity of 23 to 26 by axis.", "This method can miss carriers that trap themselves on low-spin Co in its oxides, so it may miss one on Pt here, and a shallow level may in truth be deep.", "Only the nearest neighbours are listed, so longer bonds may be left out.", "A shallow level's depth isn't the hybrid's own, since the model takes its mass and permittivity from the study in r²SCAN."], "caution": "Some of these results are doubtful; see the notes after them.", "structure": {"cell": {"a": 6.054, "b": 6.111, "c": 6.025}, "sites": [["Pt", "4a", -0.0095, 0.2605, 0], ["Ge", "4a", 0.1177, 0.6253, 0.1212], ["Se", "4a", 0.1166, 0.1368, 0.3886]], "relaxed_in": "r²SCAN", "starting_structure": "a measured one from the Crystallography Open Database"}, "values": {"host_band_gap_eV": 0.85, "stable_charges": [0, -1], "transition_levels": [{"charges": "0/-1", "above_valence_band_eV": 0.0, "below_conduction_band_eV": 0.85, "kind": "shallow acceptor"}]}, "ground_state": {"method": "r²SCAN", "program": "our DFT code", "energy_above_hull_meV_per_atom": 0, "magnetic_order": "none"}, "notes_on_the_results": {"notes": ["VASP then ran HSE06 on two of the defect's structures and on the perfect cell, with the atoms held. Those are the states that were stable in r²SCAN or might become so, and the hybrid hasn't tested any other charge. The valence-band top is the perfect cell's highest level, moved by r²SCAN's step from its k-point to the true top, and the gap of 0.9 eV is HSE06's by our DFT code. These values leave out spin–orbit coupling, which hardly changes the ground state's gap.", "As the Fermi level rises through the gap, the defect's charge goes from 0 to −1. (0/−1) is shallow: no deeper state of its hole was found, and a hydrogen-like model with a calculated band mass of 0.32 free-electron masses binds it by under 0.01 eV. No positive state was found to be stable in the gap.", "Counting from the valence-band top, the study from r²SCAN's energies, in the same gap, has (0/−1) shallow, under 0.01 eV from the valence-band top by a hydrogen-like model.", "At a charge of −1, it has 1 Ge at 2.44 Å and 3 Pt at 2.53 to 2.57 Å, where Se had 1 Ge at 2.47 Å and 3 Pt at 2.58 to 2.60 Å.", "In HSE06 some of the charge is in a band at a charge of 0, so that state is left out.", "These further numbers aren't settled. A state at a charge of 0 isn't counted, since some of the charge is in a band. If it is counted, then by HSE06's own states, at 0 and −1, (0/−1) lies 0.13 eV above the valence-band top. The energy of so spread a hole depends on the cell. At its one k-point, the perfect crystal's highest filled level lies 0.35 eV below the valence-band top, and the hole gains up to 0.15 eV by exchange with itself.", "The remaining notes are on the crystal's structure and ground state.", "At its size, the gap in r²SCAN is typically 20 to 40% too narrow, by our tests, and can be under half the real one."]}, "run_times": {"this_property": ["Our DFT code, HSE06 single point with band energies (12 atoms, 5×5×5 k-mesh, bands at 6 k-points): 4.4 min on 16 vCPUs (AMD EPYC).", "Our DFT code, HSE06 single point (12 atoms, 5×5×5 k-mesh): 2.8 min on 16 vCPUs (AMD EPYC).", "Our DFT code, r²SCAN single point with band energies (12 atoms, 5×5×5 k-mesh, bands at 4 k-points): 18 s on 4 vCPUs (AMD EPYC).", "Our DFT code, r²SCAN DFPT Γ-point phonons, permittivity and Born charges with their ground state (12 atoms, 96 k-points, 8×8×8 k-mesh for the density and further k-points of its own for the field's response): 3.2 min on 16 vCPUs (AMD EPYC).", "pydefect, finite-size charge corrections, 6 runs: 2 s each on 4 vCPUs, summing to 12 s.", "Its runs, timed or not, include those on the perfect crystal, and the semilocal search for the defect's structures."]}}